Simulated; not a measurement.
{"formula": "SrNpO3", "space_group": "Imma", "property": "band gap", "method": {"name": "HSE06, without phonons or spin–orbit coupling", "program": "dft", "known_error": "We have no test on such magnets, and in our tests on four magnetic dioxides of actinides HSE06 missed the measured gap by 0.3 eV on average."}, "notes": ["Whether the gap is direct is judged in the zone of the magnetic cell, which is twice as large as the crystal's primitive cell and folds its bands.", "Spin–orbit coupling, which is left out, splits a partly filled f shell, and may change this gap markedly.", "The remaining notes are on the crystal's structure and ground state.", "A partly filled 5f shell has several states in r²SCAN, and a calculation can end in one that is up to 0.1 eV per atom above the lowest, with another gap and another ranking of the magnetic orders.", "The ground state's moments on neptunium are the spins alone, without the orbital moments that spin–orbit coupling brings. The real moments on neptunium, and their order, may be quite different, or they may vanish.", "r²SCAN puts the filled 5f levels of neptunium too high and the empty ones too low, so the real gap may be much wider than r²SCAN's, as it was by 1.5 to 2 eV in our tests of three dioxides.", "r²SCAN can choose the wrong magnetic order, or give one to a crystal that really has none."], "caution": "The crystal's structure or ground state is in some doubt; see the notes after the results.", "values": {"band_gap_eV": 3.45, "gap_type": "direct", "least_direct_gap_eV": 3.45, "band_gap_with_spin_orbit_eV": null}, "structure": {"cell": {"a": 6.114, "b": 8.595, "c": 6.102}, "sites": [["Sr", "4e", 0, 0.25, 0.4773], ["Np", "4a", 0, 0, 0], ["O", "4e", 0, 0.25, 0.8858], ["O", "8g", 0.25, 0.0659, 0.25]], "relaxed_in": "r²SCAN", "starting_structure": "a calculated one, made by putting other elements into a structure from the Materials Project or the Crystallography Open Database and relaxing it with the learned potential PET-OMat"}, "ground_state": {"method": "r²SCAN", "program": "dft", "energy_above_hull_meV_per_atom": 20, "band_gap_eV": 1.48, "band_gap_with_spin_orbit_eV": 1.26, "magnetic_order": "antiferromagnetic"}, "notes_on_the_results": {"notes": ["HSE06 with spin–orbit coupling isn't set up here for magnets. The change that the coupling makes in r²SCAN would leave a gap of 3.23 eV, but what it does to this partly filled shell there needn't hold in HSE06.", "The remaining notes are on the crystal's structure and ground state.", "The crystal lies 20 meV per atom above another structure of this formula, one from OQMD in space group Pnma.", "In rougher runs, whose k-points may differ, another magnetic order lies only 0.2 meV per Np above the one that is given, and has a gap in r²SCAN that is about 0.3 eV narrower."]}, "run_times": {"this_property": ["HSE06 single point with band energies, 2 runs (20 atoms, 30 k-points, bands at 4 k-points, spin-polarised): 8.3 to 13 min each on 16 vCPUs (Intel Xeon).", "PBEsol+U single point, 2 runs (20 atoms, 8 k-points, spin-polarised): 28 s to 2.0 min each on 4 vCPUs.", "PBEsol+U search for the lowest filling of the orbitals (20 atoms, 8 k-points, spin-polarised, light settings): 4.3 min on 4 vCPUs (AMD EPYC).", "Together these used 6.2 vCPU-hours."]}}